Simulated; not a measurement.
{"formula": "LaCr(AsO4)2", "space_group": "P-3m1", "property": "surface energy and band edges", "of": {"face": "(1 1 -2 2)", "termination": "O (out of LaCrO2), with O at 0.23 Å, As at 1.03 Å, O at 1.33 Å, O at 1.84 Å, LaCrO (out of LaCrO2) at 2.12 Å and O at 2.33 Å beneath it as cut"}, "method": {"name": "r²SCAN+U (U = 1 eV on Cr) on a slab", "program": "dft"}, "notes": ["The cut isn't flat, but goes round some atoms.", "The cut breaks 15.1 La–O (2.56 to 3.08 Å) and 5.0 Cr–O (1.96 Å) bonds per nm², for the two new faces together.", "With a U, the d or f electrons at a face may have several states, and no other was sought.", "The slab is bare and stoichiometric. A learned potential (PET-OMat) chose its cut and starting positions, from which r²SCAN+U relaxed it, with its middle held.", "The remaining notes are on the crystal's structure and ground state.", "In our tests on oxides, the gap in r²SCAN with a U missed measured ones by 0.5 eV on average, and was about as often too wide as too narrow.", "r²SCAN+U can choose the wrong magnetic order, or give one to a crystal that really has none."], "caution": "Some of these results are doubtful; see the notes after them.", "structure": {"cell": {"a": 5.335, "c": 6.779}, "sites": [["La", "1a", 0, 0, 0], ["Cr", "1b", 0, 0, 0.5], ["As", "2d", "1/3", "2/3", 0.2378], ["O", "2d", "1/3", "2/3", 0.9915], ["O", "6i", 0.1593, 0.8407, 0.3086]], "relaxed_in": "r²SCAN+U (U = 1 eV on Cr)", "starting_structure": "a calculated one from the Alexandria database", "slab": {"atoms": 192, "thickness_A": 16.8, "surface_cell": {"a": 9.24, "b": 17.25, "gamma": 90.0}}}, "values": {"surface_energy_J_per_m2": null, "ionisation_energy_eV": null, "electron_affinity_eV": null}, "ground_state": {"method": "r²SCAN+U", "program": "dft", "energy_above_hull_meV_per_atom": 90, "magnetic_order": "antiferromagnetic"}, "notes_on_the_results": {"notes": ["More than 3.5 Å below the face, neighbouring atoms move 0.7 Å against each other as the slab relaxes, so it may no longer be a piece of this crystal. So its figures are unreliable, and none is given as a value."], "on_the_method": {"known_error": "None applies, since it gives no value."}}, "run_times": {"this_property": ["The learned potential PET-OMat, first guess at the structure, which DFT may not use (24 atoms): 13 s on 4 vCPUs (AMD EPYC).", "The learned potential PET-OMat, screening and relaxations of candidate slabs, 6 runs: from 10 s (at most 96 atoms) to 13 min (at most 96 atoms, 9 faces) on 16 vCPUs, summing to 33 min.", "r²SCAN+U relaxation in a fixed cell, 4 runs (spin-polarised, cell with vacuum): from 3.0 min (72 atoms, 4 k-points, 9 steps) to 18 min (120 atoms, 2 k-points, 26 steps) on 16 vCPUs (Intel Xeon), summing to 44 min.", "r²SCAN+U single point, 8 runs (spin-polarised): from 19 s (24 atoms, 54 k-points) to 37 min (120 atoms, 8 k-points, cell with vacuum) on 16 vCPUs (Intel Xeon), summing to 58 min.", "r²SCAN+U single point with band energies, 3 runs (spin-polarised): from 10 s (24 atoms, 30 k-points, bands at 1 k-point) to 35 min (192 atoms, 6 k-points, bands at 14 k-points, cell with vacuum) on 16 vCPUs (Intel Xeon), summing to 43 min.", "r²SCAN+U single point with band energies (24 atoms, 24 k-points, bands at 1 k-point, spin-polarised): 32 s on 4 vCPUs (Intel Xeon).", "r²SCAN+U single point, out of memory (120 atoms, 44 k-points, spin-polarised, cell with vacuum): 43 s on 32 vCPUs (Intel Xeon).", "HSE06 single point with band energies (24 atoms, 24 k-points, bands at 7 k-points, spin-polarised): 3.2 min on 16 vCPUs (Intel Xeon).", "Together these used 48 vCPU-hours.", "These runs were for 3 cuts of its faces together."]}}